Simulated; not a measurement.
{"series": "On β-ZrF₄(100), a reagent hands one H to one Zr atom, and leaves with one of the surface's halogen atoms", "what_changes": "the reagent", "about": "These values are gathered from the members' own records, and the series may have further members that aren't given here. A pair of members is compared in the methods that have both. The methods disagree on it if two put it in opposite orders, each by more than any stated margin, and it's otherwise too close to tell if one is within that margin. Signs are counted likewise. A percentage is null where the mean size is within the margin. Agreement between methods doesn't show that they're right.", "quantities": [{"quantity": "the barrier from the lowest earlier minimum on the surface to the saddle, in eV", "methods_and_checks": ["A model of a step in thermal atomic layer etching. Materials and reagents are varied systematically, so this pair needn't be a known or workable etch. A star marks what is bound to the surface. Each gas is the one written molecule, though some would condense or form dimers, as those of Al and Ga do strongly. Plane-wave PAW DFT on slabs in the DFT code, with no zero-point terms. A learned potential proposed the structures, r²SCAN+rVV10 converged them, and any other method is a single point on those. This sort missed our check against the temperatures at which chlorosilanes begin to exchange Cl for F on fluoride powders, which tests only an order. Over 14 cases, the path's highest point over the free reagent in r²SCAN+rVV10 put 16 of 22 like pairs (73%) in the measured order, where the mark was 75% and chance gives 50%. No other reagent or sort of surface was tested. Si(CH₃)₄, which doesn't react, lay above SiCl₄ on 5 of the 5 fluorides that have both values, where the mark was 5 of 6. No single step's measured barrier was found. RPBE has no dispersion term, so can put a state that dispersion binds, as it does a large adsorbed molecule, far too high. The methods' agreement is therefore also counted without it. A search with twice the effort and another seed led DFT to a highest saddle or a product over 0.1 eV lower in 8 of 28 repeated cases (by up to 1.19 eV), and to another sort of outcome in 3. On bare oxides alone, it found a lower one in 4 of 7. "], "members": [{"member": "AlH(CH₃)₂", "note": "F* + AlH(CH₃)₂ → H* + AlF(CH₃)₂. Al goes to a terminal F of the same Zr atom. The Al–F bond is already made at the path's start, and its forming may have a barrier. In r²SCAN+rVV10 this path's own products lie 1.8 eV above the saddle. Its own record lists a doubt.", "r²SCAN+rVV10": 0.6, "HSE06-D3(BJ)": 0.65, "rev-vdW-DF2": 0.57, "RPBE": 0.56, "ωB97M-V": 0.5}, {"member": "SiHCl(CH₃)₂", "note": "F* + SiHCl(CH₃)₂ → H* + SiFCl(CH₃)₂. Si goes to a terminal F of the same Zr atom. In r²SCAN+rVV10 this path's own products lie 0.8 eV above the saddle. Its own record lists a doubt.", "r²SCAN+rVV10": 1.15, "HSE06-D3(BJ)": 1.1, "rev-vdW-DF2": 1.1, "RPBE": 0.9, "ωB97M-V": 1.25}], "agreement": {"margin": 0.03, "all methods but RPBE": {"on_each_member's_sign": {"agree": 2, "disagree": 0}, "on_each_pair's_order": {"agree": 1, "disagree": 0}}, "all methods": {"on_each_member's_sign": {"agree": 2, "disagree": 0}, "on_each_pair's_order": {"agree": 1, "disagree": 0}}, "HSE06-D3(BJ) against r²SCAN+rVV10": {"on_each_member's_sign": {"agree": 2, "disagree": 0}, "on_each_pair's_order": {"agree": 1, "disagree": 0}, "mean_difference": 0.0, "mean_absolute_difference_as_percent_of_the_mean_size": 5.7, "mean_absolute_difference_in_changes_between_members_as_percent_of_their_mean_size": 18.2}, "rev-vdW-DF2 against r²SCAN+rVV10": {"on_each_member's_sign": {"agree": 2, "disagree": 0}, "on_each_pair's_order": {"agree": 1, "disagree": 0}, "mean_difference": -0.04, "mean_absolute_difference_as_percent_of_the_mean_size": 4.6, "mean_absolute_difference_in_changes_between_members_as_percent_of_their_mean_size": 3.6}, "ωB97M-V against r²SCAN+rVV10": {"on_each_member's_sign": {"agree": 2, "disagree": 0}, "on_each_pair's_order": {"agree": 1, "disagree": 0}, "mean_difference": 0.0, "mean_absolute_difference_as_percent_of_the_mean_size": 11.4, "mean_absolute_difference_in_changes_between_members_as_percent_of_their_mean_size": 36.4}, "RPBE against r²SCAN+rVV10": {"on_each_member's_sign": {"agree": 2, "disagree": 0}, "on_each_pair's_order": {"agree": 1, "disagree": 0}, "mean_difference": -0.145, "mean_absolute_difference_as_percent_of_the_mean_size": 16.6, "mean_absolute_difference_in_changes_between_members_as_percent_of_their_mean_size": 38.2}}}, {"quantity": "the largest rise on the whole way from the reactants to the products, any desorption included, in eV", "methods_and_checks": ["A model of a step in thermal atomic layer etching. Materials and reagents are varied systematically, so this pair needn't be a known or workable etch. A star marks what is bound to the surface. Each gas is the one written molecule, though some would condense or form dimers, as those of Al and Ga do strongly. Plane-wave PAW DFT on slabs in the DFT code, with no zero-point terms. A learned potential proposed the structures, r²SCAN+rVV10 converged them, and any other method is a single point on those. This sort missed our check against the temperatures at which chlorosilanes begin to exchange Cl for F on fluoride powders, which tests only an order. Over 14 cases, the path's highest point over the free reagent in r²SCAN+rVV10 put 16 of 22 like pairs (73%) in the measured order, where the mark was 75% and chance gives 50%. No other reagent or sort of surface was tested. Si(CH₃)₄, which doesn't react, lay above SiCl₄ on 5 of the 5 fluorides that have both values, where the mark was 5 of 6. No single step's measured barrier was found. RPBE has no dispersion term, so can put a state that dispersion binds, as it does a large adsorbed molecule, far too high. The methods' agreement is therefore also counted without it. A search with twice the effort and another seed led DFT to a highest saddle or a product over 0.1 eV lower in 8 of 28 repeated cases (by up to 1.19 eV), and to another sort of outcome in 3. On bare oxides alone, it found a lower one in 4 of 7. "], "members": [{"member": "AlH(CH₃)₂", "note": "F* + AlH(CH₃)₂ → H* + AlF(CH₃)₂. Al goes to a terminal F of the same Zr atom. The Al–F bond is already made at the path's start, and its forming may have a barrier. In r²SCAN+rVV10 this path's own products lie 1.8 eV above the saddle. It runs up to products 0.2 eV above their lowest form. Its own record lists a doubt.", "r²SCAN+rVV10": 2.35, "HSE06-D3(BJ)": 2.26, "rev-vdW-DF2": 2.04, "RPBE": 1.18, "ωB97M-V": 2.21}, {"member": "SiHCl(CH₃)₂", "note": "F* + SiHCl(CH₃)₂ → H* + SiFCl(CH₃)₂. Si goes to a terminal F of the same Zr atom. In r²SCAN+rVV10 this path's own products lie 0.8 eV above the saddle. It runs up to products 0.2 eV above their lowest form. Its own record lists a doubt.", "r²SCAN+rVV10": 1.94, "HSE06-D3(BJ)": 1.87, "rev-vdW-DF2": 1.79, "RPBE": 1.2, "ωB97M-V": 1.92}], "agreement": {"margin": 0.03, "all methods but RPBE": {"on_each_member's_sign": {"agree": 2, "disagree": 0}, "on_each_pair's_order": {"agree": 1, "disagree": 0}}, "all methods": {"on_each_member's_sign": {"agree": 2, "disagree": 0}, "on_each_pair's_order": {"agree": 0, "disagree": 0, "too_close_to_tell": 1}}, "HSE06-D3(BJ) against r²SCAN+rVV10": {"on_each_member's_sign": {"agree": 2, "disagree": 0}, "on_each_pair's_order": {"agree": 1, "disagree": 0}, "mean_difference": -0.08, "mean_absolute_difference_as_percent_of_the_mean_size": 3.7, "mean_absolute_difference_in_changes_between_members_as_percent_of_their_mean_size": 4.9}, "rev-vdW-DF2 against r²SCAN+rVV10": {"on_each_member's_sign": {"agree": 2, "disagree": 0}, "on_each_pair's_order": {"agree": 1, "disagree": 0}, "mean_difference": -0.23, "mean_absolute_difference_as_percent_of_the_mean_size": 10.7, "mean_absolute_difference_in_changes_between_members_as_percent_of_their_mean_size": 39.0}, "ωB97M-V against r²SCAN+rVV10": {"on_each_member's_sign": {"agree": 2, "disagree": 0}, "on_each_pair's_order": {"agree": 1, "disagree": 0}, "mean_difference": -0.08, "mean_absolute_difference_as_percent_of_the_mean_size": 3.7, "mean_absolute_difference_in_changes_between_members_as_percent_of_their_mean_size": 29.3}, "RPBE against r²SCAN+rVV10": {"on_each_member's_sign": {"agree": 2, "disagree": 0}, "on_each_pair's_order": {"agree": 0, "disagree": 0, "too_close_to_tell": 1}, "mean_difference": -0.955, "mean_absolute_difference_as_percent_of_the_mean_size": 44.5, "mean_absolute_difference_in_changes_between_members_as_percent_of_their_mean_size": 104.9}}}, {"quantity": "the saddle's energy from the gas, in eV", "methods_and_checks": ["A model of a step in thermal atomic layer etching. Materials and reagents are varied systematically, so this pair needn't be a known or workable etch. A star marks what is bound to the surface. Each gas is the one written molecule, though some would condense or form dimers, as those of Al and Ga do strongly. Plane-wave PAW DFT on slabs in the DFT code, with no zero-point terms. A learned potential proposed the structures, r²SCAN+rVV10 converged them, and any other method is a single point on those. This sort missed our check against the temperatures at which chlorosilanes begin to exchange Cl for F on fluoride powders, which tests only an order. Over 14 cases, the path's highest point over the free reagent in r²SCAN+rVV10 put 16 of 22 like pairs (73%) in the measured order, where the mark was 75% and chance gives 50%. No other reagent or sort of surface was tested. Si(CH₃)₄, which doesn't react, lay above SiCl₄ on 5 of the 5 fluorides that have both values, where the mark was 5 of 6. No single step's measured barrier was found. RPBE has no dispersion term, so can put a state that dispersion binds, as it does a large adsorbed molecule, far too high. The methods' agreement is therefore also counted without it. A search with twice the effort and another seed led DFT to a highest saddle or a product over 0.1 eV lower in 8 of 28 repeated cases (by up to 1.19 eV), and to another sort of outcome in 3. On bare oxides alone, it found a lower one in 4 of 7. "], "members": [{"member": "AlH(CH₃)₂", "note": "F* + AlH(CH₃)₂ → H* + AlF(CH₃)₂. Al goes to a terminal F of the same Zr atom. The Al–F bond is already made at the path's start, and its forming may have a barrier. In r²SCAN+rVV10 this path's own products lie 1.8 eV above the saddle. Its own record lists a doubt.", "r²SCAN+rVV10": -1.24, "HSE06-D3(BJ)": -1.14, "rev-vdW-DF2": -0.93, "RPBE": -0.03, "ωB97M-V": -1.25}, {"member": "SiHCl(CH₃)₂", "note": "F* + SiHCl(CH₃)₂ → H* + SiFCl(CH₃)₂. Si goes to a terminal F of the same Zr atom. In r²SCAN+rVV10 this path's own products lie 0.8 eV above the saddle. Its own record lists a doubt.", "r²SCAN+rVV10": 0.21, "HSE06-D3(BJ)": 0.21, "rev-vdW-DF2": 0.37, "RPBE": 1.2, "ωB97M-V": 0.28}], "agreement": {"margin": 0.03, "all methods but RPBE": {"on_each_member's_sign": {"agree": 2, "disagree": 0}, "on_each_pair's_order": {"agree": 1, "disagree": 0}}, "all methods": {"on_each_member's_sign": {"agree": 1, "disagree": 0, "too_close_to_tell": 1}, "on_each_pair's_order": {"agree": 1, "disagree": 0}}, "HSE06-D3(BJ) against r²SCAN+rVV10": {"on_each_member's_sign": {"agree": 2, "disagree": 0}, "on_each_pair's_order": {"agree": 1, "disagree": 0}, "mean_difference": 0.05, "mean_absolute_difference_as_percent_of_the_mean_size": 6.9, "mean_absolute_difference_in_changes_between_members_as_percent_of_their_mean_size": 6.9}, "rev-vdW-DF2 against r²SCAN+rVV10": {"on_each_member's_sign": {"agree": 2, "disagree": 0}, "on_each_pair's_order": {"agree": 1, "disagree": 0}, "mean_difference": 0.235, "mean_absolute_difference_as_percent_of_the_mean_size": 32.4, "mean_absolute_difference_in_changes_between_members_as_percent_of_their_mean_size": 10.3}, "ωB97M-V against r²SCAN+rVV10": {"on_each_member's_sign": {"agree": 2, "disagree": 0}, "on_each_pair's_order": {"agree": 1, "disagree": 0}, "mean_difference": 0.03, "mean_absolute_difference_as_percent_of_the_mean_size": 5.5, "mean_absolute_difference_in_changes_between_members_as_percent_of_their_mean_size": 5.5}, "RPBE against r²SCAN+rVV10": {"on_each_member's_sign": {"agree": 1, "disagree": 0, "too_close_to_tell": 1}, "on_each_pair's_order": {"agree": 1, "disagree": 0}, "mean_difference": 1.1, "mean_absolute_difference_as_percent_of_the_mean_size": 151.7, "mean_absolute_difference_in_changes_between_members_as_percent_of_their_mean_size": 15.2}}}, {"quantity": "the adsorption energy, in eV", "methods_and_checks": ["A model of a step in thermal atomic layer etching. Materials and reagents are varied systematically, so this pair needn't be a known or workable etch. A star marks what is bound to the surface. Each gas is the one written molecule, though some would condense or form dimers, as those of Al and Ga do strongly. Plane-wave PAW DFT on slabs in the DFT code, with no zero-point terms. A learned potential proposed the structures, r²SCAN+rVV10 converged them, and any other method is a single point on those. This sort missed our check against the temperatures at which chlorosilanes begin to exchange Cl for F on fluoride powders, which tests only an order. Over 14 cases, the path's highest point over the free reagent in r²SCAN+rVV10 put 16 of 22 like pairs (73%) in the measured order, where the mark was 75% and chance gives 50%. No other reagent or sort of surface was tested. Si(CH₃)₄, which doesn't react, lay above SiCl₄ on 5 of the 5 fluorides that have both values, where the mark was 5 of 6. No single step's measured barrier was found. RPBE has no dispersion term, so can put a state that dispersion binds, as it does a large adsorbed molecule, far too high. The methods' agreement is therefore also counted without it. A search with twice the effort and another seed led DFT to a highest saddle or a product over 0.1 eV lower in 8 of 28 repeated cases (by up to 1.19 eV), and to another sort of outcome in 3. On bare oxides alone, it found a lower one in 4 of 7. "], "members": [{"member": "AlH(CH₃)₂", "note": "F* + AlH(CH₃)₂ → H* + AlF(CH₃)₂. The gas is bound as an adduct, by its Al to the surface's F. Its own record lists a doubt.", "r²SCAN+rVV10": -1.84, "HSE06-D3(BJ)": -1.79, "rev-vdW-DF2": -1.49, "RPBE": -0.59, "ωB97M-V": -1.75}, {"member": "SiHCl(CH₃)₂", "note": "F* + SiHCl(CH₃)₂ → H* + SiFCl(CH₃)₂. Its own record lists a doubt.", "r²SCAN+rVV10": -0.94, "HSE06-D3(BJ)": -0.89, "rev-vdW-DF2": -0.73, "RPBE": 0.3, "ωB97M-V": -0.97}], "agreement": {"margin": 0.03, "all methods but RPBE": {"on_each_member's_sign": {"agree": 2, "disagree": 0}, "on_each_pair's_order": {"agree": 1, "disagree": 0}}, "all methods": {"on_each_member's_sign": {"agree": 1, "disagree": 1}, "on_each_pair's_order": {"agree": 1, "disagree": 0}}, "HSE06-D3(BJ) against r²SCAN+rVV10": {"on_each_member's_sign": {"agree": 2, "disagree": 0}, "on_each_pair's_order": {"agree": 1, "disagree": 0}, "mean_difference": 0.05, "mean_absolute_difference_as_percent_of_the_mean_size": 3.6, "mean_absolute_difference_in_changes_between_members_as_percent_of_their_mean_size": 0.0}, "rev-vdW-DF2 against r²SCAN+rVV10": {"on_each_member's_sign": {"agree": 2, "disagree": 0}, "on_each_pair's_order": {"agree": 1, "disagree": 0}, "mean_difference": 0.28, "mean_absolute_difference_as_percent_of_the_mean_size": 20.1, "mean_absolute_difference_in_changes_between_members_as_percent_of_their_mean_size": 15.6}, "ωB97M-V against r²SCAN+rVV10": {"on_each_member's_sign": {"agree": 2, "disagree": 0}, "on_each_pair's_order": {"agree": 1, "disagree": 0}, "mean_difference": 0.03, "mean_absolute_difference_as_percent_of_the_mean_size": 4.3, "mean_absolute_difference_in_changes_between_members_as_percent_of_their_mean_size": 13.3}, "RPBE against r²SCAN+rVV10": {"on_each_member's_sign": {"agree": 1, "disagree": 1}, "on_each_pair's_order": {"agree": 1, "disagree": 0}, "mean_difference": 1.25, "mean_absolute_difference_as_percent_of_the_mean_size": 89.6, "mean_absolute_difference_in_changes_between_members_as_percent_of_their_mean_size": 1.1}}}, {"quantity": "the reaction energy, in eV", "methods_and_checks": ["A model of a step in thermal atomic layer etching. Materials and reagents are varied systematically, so this pair needn't be a known or workable etch. A star marks what is bound to the surface. Each gas is the one written molecule, though some would condense or form dimers, as those of Al and Ga do strongly. Plane-wave PAW DFT on slabs in the DFT code, with no zero-point terms. A learned potential proposed the structures, r²SCAN+rVV10 converged them, and any other method is a single point on those. This sort missed our check against the temperatures at which chlorosilanes begin to exchange Cl for F on fluoride powders, which tests only an order. Over 14 cases, the path's highest point over the free reagent in r²SCAN+rVV10 put 16 of 22 like pairs (73%) in the measured order, where the mark was 75% and chance gives 50%. No other reagent or sort of surface was tested. Si(CH₃)₄, which doesn't react, lay above SiCl₄ on 5 of the 5 fluorides that have both values, where the mark was 5 of 6. No single step's measured barrier was found. RPBE has no dispersion term, so can put a state that dispersion binds, as it does a large adsorbed molecule, far too high. The methods' agreement is therefore also counted without it. A search with twice the effort and another seed led DFT to a highest saddle or a product over 0.1 eV lower in 8 of 28 repeated cases (by up to 1.19 eV), and to another sort of outcome in 3. On bare oxides alone, it found a lower one in 4 of 7. "], "members": [{"member": "AlH(CH₃)₂", "note": "F* + AlH(CH₃)₂ → H* + AlF(CH₃)₂. The surface after is in the lowest form that was found with the ligand on that atom, and not the path's own. In that form, 1 H lies under the surface, and no way there was calculated. So that state's energy isn't that of binding on top. Its own record lists a doubt.", "r²SCAN+rVV10": 0.35, "rev-vdW-DF2": 0.24, "RPBE": 0.08, "HSE06-D3(BJ)": 0.26, "ωB97M-V": 0.36}, {"member": "SiHCl(CH₃)₂", "note": "F* + SiHCl(CH₃)₂ → H* + SiFCl(CH₃)₂. The surface after is in the lowest form that was found with the ligand on that atom, and not the path's own. In that form, 1 H lies under the surface, and no way there was calculated. So that state's energy isn't that of binding on top. Its own record lists a doubt.", "r²SCAN+rVV10": 0.83, "rev-vdW-DF2": 0.75, "RPBE": 0.63, "HSE06-D3(BJ)": 0.76, "ωB97M-V": 0.84}], "agreement": {"margin": 0.03, "all methods but RPBE": {"on_each_member's_sign": {"agree": 2, "disagree": 0}, "on_each_pair's_order": {"agree": 1, "disagree": 0}}, "all methods": {"on_each_member's_sign": {"agree": 2, "disagree": 0}, "on_each_pair's_order": {"agree": 1, "disagree": 0}}, "rev-vdW-DF2 against r²SCAN+rVV10": {"on_each_member's_sign": {"agree": 2, "disagree": 0}, "on_each_pair's_order": {"agree": 1, "disagree": 0}, "mean_difference": -0.095, "mean_absolute_difference_as_percent_of_the_mean_size": 16.1, "mean_absolute_difference_in_changes_between_members_as_percent_of_their_mean_size": 6.3}, "HSE06-D3(BJ) against r²SCAN+rVV10": {"on_each_member's_sign": {"agree": 2, "disagree": 0}, "on_each_pair's_order": {"agree": 1, "disagree": 0}, "mean_difference": -0.08, "mean_absolute_difference_as_percent_of_the_mean_size": 13.6, "mean_absolute_difference_in_changes_between_members_as_percent_of_their_mean_size": 4.2}, "ωB97M-V against r²SCAN+rVV10": {"on_each_member's_sign": {"agree": 2, "disagree": 0}, "on_each_pair's_order": {"agree": 1, "disagree": 0}, "mean_difference": 0.01, "mean_absolute_difference_as_percent_of_the_mean_size": 1.7, "mean_absolute_difference_in_changes_between_members_as_percent_of_their_mean_size": 0.0}, "RPBE against r²SCAN+rVV10": {"on_each_member's_sign": {"agree": 2, "disagree": 0}, "on_each_pair's_order": {"agree": 1, "disagree": 0}, "mean_difference": -0.235, "mean_absolute_difference_as_percent_of_the_mean_size": 39.8, "mean_absolute_difference_in_changes_between_members_as_percent_of_their_mean_size": 14.6}}}]}